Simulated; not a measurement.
{"formula": "Ag5InSn2", "space_group": "I4/mmm", "property": "optical response and colour of a metal", "method": {"name": "r²SCAN", "program": "dft", "known_error": "In our tests on 21 metals, its reflectance near 633 nm missed the measured one by 4 percentage points in the median, but by 19 to 28 in copper, TiN and AuAl₂, and in an earlier test by 38 in VN."}, "notes": ["The spectrum is that of independent particles, without local fields or spin–orbit coupling. The free electrons' damping isn't calculated, but taken as 0.1 eV. The transitions between bands are smeared by 0.1 eV, and their lifetimes, which would smooth peaks and dips, are left out.", "A reflectance is a flat surface's at normal incidence, and the colour is that of its mirror reflection in daylight. They and ε are means over polarisations. The film is free-standing and has that mean ε, and the sunlight is AM1.5G. The sphere is far smaller than the wavelength, and a value for a range is a mean over photon energy. The dip is the lowest clear local minimum from 390 to 750 nm, and its place is only rough.", "r²SCAN puts the filled d bands of Ag too high, so any transitions from them begin too low, in a true metal by some tenths of an eV.", "The lowest plasmon is taken as the first energy at which ε₁ rises through zero with an ε₂ under 2, or under 5 if that zero is sharp. The strongest peak of energy loss can lie far higher. Over 8 eV ε₁ often grazes zero, so the plasmon can be many eV wide, and another zero could have counted. Its energy hasn't been tested against measurement.", "The remaining notes are on the crystal's structure and ground state.", "r²SCAN puts grey tin, the reference for Sn, about 0.1 eV per atom too far below white tin, the metal (against the real difference in Mehl et al., arXiv:2010.07168). So a metal's formation energy can be about 0.1 eV too high for each Sn atom, as our fit to measured intermetallics also finds, with a wide scatter. That changes its energy above the hull only where elemental Sn is a competing phase."], "values": {"unscreened_plasma_energy_of_free_electrons_eV": 7.18, "least_unscreened_plasma_energy_over_polarisations_eV": 7.08, "polarisation_of_plasmon_and_onset": "none, as they are those of the mean ε", "lowest_plasmon_eV": 10.63, "interband_onset_eV": null, "reflectance_percent": {"450 nm": 76, "550 nm": 69, "633 nm": 74, "650 nm": 75}, "permittivity_at_633_nm": {"ε1": -17, "ε2": 15}, "dip_in_reflectance": {"wavelength_nm": 550, "reflectance_percent": 69}, "interband_ε2": {"0.5 eV": 112, "0.75 eV": 45, "1 eV": 33, "1.25 eV": 36, "1.5 eV": 25, "2 eV": 15, "3 eV": 7.2, "5 eV": 4.0}, "plasmonic_quality_−ε1/ε2_at_633_nm": 1.1, "colour_CIELAB": {"L*": 88, "a*": 2, "b*": -3, "C*": 4}, "sunlight_absorbed_by_an_opaque_piece_percent": 21, "daylight_through_a_10_nm_film_percent": 21, "width_of_hyperbolic_range_eV": 0.0, "absorption_of_a_small_sphere_in_water_um2_per_um3": {"400 to 700 nm": 12, "700 to 1350 nm": 2.5}, "mean_interband_ε2_from_800_to_2500_nm": 44}, "structure": {"cell": {"a": 6.091, "c": 8.57}, "sites": [["Ag", "2a", 0, 0, 0], ["Ag", "8f", 0.25, 0.25, 0.25], ["In", "2b", 0, 0, 0.5], ["Sn", "4c", 0, 0.5, 0]], "relaxed_in": "r²SCAN", "starting_structure": "a calculated one from the Alexandria database"}, "ground_state": {"method": "r²SCAN", "program": "dft", "energy_above_hull_meV_per_atom": 99, "magnetic_order": "none"}, "notes_on_the_results": {"notes": ["The free electrons' plasma energy is 7.18 eV (7.2 across c and 7.1 along c). With the transitions between bands, the lowest plasmon lies at 10.63 eV, where the mean ε₁ rises through zero and ε₂, with the free electrons' part, is 1.4.", "The mean ε₂ of the transitions between bands is already over 1 at 0.3 eV, the lowest energy that is looked at, so no onset is given. A clear window, in which it stays under 1 just above the plasmon, is looked for only where the plasmon lies under 5 eV.", "At 633 nm, by axis, ε is −22 + 16i across c and −7.6 + 15i along c. Depending on the polarisation, it reflects 80% across c and 61% along c, a contrast of 18 points by the unrounded values.", "The absorption of a small sphere of it in water has no strong, clear peak between 0.5 and 5 eV, but rises to 130 μm² per μm³ by 5 eV. The sphere's plasmon needs ε₁ near −3.5 and a small ε₂."]}, "run_times": {"this_property": ["r²SCAN single point with independent-particle optics (8 atoms, 7×7×7 k-mesh, 117 bands, k·p interpolation between the k-points): 73 s on 4 vCPUs (AMD EPYC)."]}}